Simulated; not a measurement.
{"formula": "MgB", "space_group": "Fmmm", "property": "relaxed structure and formation energy", "method": {"name": "r²SCAN", "program": "dft", "known_error": "On alloys and other crystals with few anions or none in our tests, it missed measured formation enthalpies by 0.05 eV per atom and volumes by 1.5% on average. Its competing phases and elements may have used any of our builds. Put on one zero, their energies agreed within 0.13 meV per atom in nine of ten, but about one magnetic run in fifty ended in another state."}, "notes": ["A learned potential took the relaxation's first steps, and DFT finished it. No distortion of lower symmetry was looked for, except any that an order of spins or orbitals brings, so the crystal may be unstable against one.", "The hull is built from a list of measured and predicted phases of these elements, in the same method. Most of those were relaxed by a learned potential and then loosely by DFT, which in a few left the potential's cell as it was.", "The states at the Fermi level are averaged over about 0.1 eV.", "The formation energy is relative to hcp Mg and α-rhombohedral B."], "caution": "Some of these results are doubtful; see the notes after them.", "values": {"formation_energy_eV_per_atom": -0.118, "energy_above_hull_meV_per_atom": 18, "cohesive_energy_eV_per_atom": 4.07, "band_gap_eV": 0.0, "states_at_fermi_level_per_eV_per_atom": 0.2, "unenhanced_sommerfeld_coefficient_mJ_per_K2_per_mol_of_atoms": 0.48, "density_g_per_cm3": 2.3, "volume_Å3_per_atom": 12.69, "magnetic_order": "none", "dimensions_of_bonding": 3, "is_polar": false, "nearest_neighbours_Å": {"B–B": 1.8, "Mg–B": 2.44}, "neighbours": {"Mg": "6 B (2 at 2.44 and 4 at 2.45 Å) and 8 Mg (6 at 3.12 and 2 at 3.13 Å)", "B": "3 B (2 at 1.80 and 1 at 1.81 Å) and 6 Mg (2 at 2.44 and 4 at 2.45 Å)"}, "lowest_mixture_of_other_formulas": [{"formula": "MgB2", "space_group": "P6/mmm", "share_of_atoms": 0.75, "formation_energy_eV_per_atom": -0.182, "structure_is_from": "the Materials Project"}, {"formula": "Mg", "share_of_atoms": 0.25}], "energy_above_that_mixture_meV_per_atom": 18}, "structure": {"cell": {"a": 3.131, "b": 5.397, "c": 12.017}, "sites": [["Mg", "8i", 0, 0, 0.1377], ["B", "8h", 0, 0.3326, 0]], "relaxed_in": "r²SCAN", "before_relaxation": {"source": "a calculated one from the Alexandria database", "space_group": "Fmmm", "cell": {"a": 3.133, "b": 5.402, "c": 12.063}, "sites": [["Mg", "8i", 0, 0, 0.1386], ["B", "8h", 0, 0.3318, 0]]}}, "notes_on_the_results": {"notes": ["In a separate calculation of its elastic constants at 0 K, a strain lowered the structure's energy, so it came out mechanically unstable. These values are for it undistorted.", "Another structure of this formula, one from Alexandria in space group R-3m, lies 7 meV per atom below the crystal. That structure has a formation energy of −0.125 eV per atom and 12.6 Å³ per atom, and is listed with 4 atoms in its primitive cell. On its own mesh of k-points, that structure's gap is zero in r²SCAN.", "No moments survive from a start with parallel spins.", "Its electrons could fill whole bands, but these overlap the next by at least 1.51 eV."]}, "run_times": {"relaxation_and_ground_state": ["The learned potential PET-MAD, first guess at the structure, which DFT may not use (4 atoms): 15 s on 4 vCPUs (AMD EPYC).", "r²SCAN single point, 3 runs (4 atoms): from 4 s (588 k-points, light settings) to 7 s (588 k-points, spin-polarised, light settings) on 4 vCPUs (AMD EPYC), summing to 18 s.", "r²SCAN relaxation (4 atoms, 768 k-points, 6 steps): 11 s on 4 vCPUs (AMD EPYC).", "r²SCAN relaxation (4 atoms, 4,116 k-points, 6 steps): 11 s on 16 vCPUs (AMD EPYC).", "r²SCAN single point with band energies (4 atoms, 960 k-points, bands at 639 k-points): 12 s on 4 vCPUs (AMD EPYC).", "Together these used 6.7 vCPU-minutes."]}}